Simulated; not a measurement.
{"formula": "Ni6Si5", "space_group": "P2_1/m", "property": "electric field gradients and quadrupole couplings", "method": {"name": "r²SCAN", "program": "our DFT code", "known_error": "In our tests on 74 crystals, 83 quadrupole couplings of various elements lay typically 10% from the measured ones, and within 25% four times in five, though small ones can be far off."}, "notes": ["The gradients are for atoms at rest. Vzz is the tensor's principal value of largest size. A coupling is the size of eQVzz/h, for the isotope's tabulated quadrupole moment Q (Stone, IAEA, INDC(NDS)-0833, 2021). A site's number counts its element's sites in the structure's order."], "caution": "Some of these results are doubtful; see the notes after them.", "structure": {"cell": {"a": 5.739, "b": 3.189, "c": 14.397, "beta": 93.23}, "sites": [["Ni", "2e", 0.0051, 0.25, 0.0659], ["Ni", "2e", 0.3523, 0.25, 0.9515], ["Ni", "2e", 0.5145, 0.25, 0.7797], ["Ni", "2e", 0.6884, 0.25, 0.4951], ["Ni", "2e", 0.7922, 0.25, 0.3182], ["Ni", "2e", 0.8345, 0.25, 0.6688], ["Si", "2e", 0.0648, 0.25, 0.4359], ["Si", "2e", 0.1643, 0.25, 0.2168], ["Si", "2e", 0.444, 0.25, 0.6199], ["Si", "2e", 0.725, 0.25, 0.163], ["Si", "2e", 0.7275, 0.25, 0.9277]], "relaxed_in": "r²SCAN", "starting_structure": "a guess, made by putting other elements into another crystal's structure, and relaxing or resizing it with learned potentials"}, "values": {"sites": {"Ni1": {"Vzz_1e21_V_per_m2": 1.89, "asymmetry": 0.15, "Vzz_axis": "at 33° to its shortest bond (to Si)", "isotope": "61Ni", "quadrupole_coupling_size_MHz": 7.41, "highest_NQR_line_MHz": 3.72}, "Ni2": {"Vzz_1e21_V_per_m2": -3.0, "asymmetry": 0.94, "Vzz_axis": "at 40° to its shortest bond (to Si)", "isotope": "61Ni", "quadrupole_coupling_size_MHz": 11.7, "highest_NQR_line_MHz": 6.68}, "Ni3": {"Vzz_1e21_V_per_m2": 2.32, "asymmetry": 0.87, "Vzz_axis": "along b", "isotope": "61Ni", "quadrupole_coupling_size_MHz": 9.09, "highest_NQR_line_MHz": 5.08}, "Ni4": {"Vzz_1e21_V_per_m2": -1.24, "asymmetry": 0.17, "Vzz_axis": "at 75° to its shortest bond (to Si)", "isotope": "61Ni", "quadrupole_coupling_size_MHz": 4.86, "highest_NQR_line_MHz": 2.44}, "Ni5": {"Vzz_1e21_V_per_m2": 2.44, "asymmetry": 0.67, "Vzz_axis": "at 30° to its shortest bond (to Si)", "isotope": "61Ni", "quadrupole_coupling_size_MHz": 9.55, "highest_NQR_line_MHz": 5.12}, "Ni6": {"Vzz_1e21_V_per_m2": -2.75, "asymmetry": 0.08, "Vzz_axis": "at 65° to its shortest bond (to Si)", "isotope": "61Ni", "quadrupole_coupling_size_MHz": 10.8, "highest_NQR_line_MHz": 5.4}, "Si1": {"Vzz_1e21_V_per_m2": -1.92, "asymmetry": 0.17}, "Si2": {"Vzz_1e21_V_per_m2": -3.13, "asymmetry": 0.18}, "Si3": {"Vzz_1e21_V_per_m2": -3.26, "asymmetry": 0.56}, "Si4": {"Vzz_1e21_V_per_m2": -5.27, "asymmetry": 0.39}, "Si5": {"Vzz_1e21_V_per_m2": -3.75, "asymmetry": 0.25}}}, "ground_state": {"method": "r²SCAN", "program": "our DFT code", "energy_above_hull_meV_per_atom": 32, "magnetic_order": "none"}, "notes_on_the_results": {"notes": ["By Löwdin's projections, Ni2's d orbitals hold 8.90 electrons, and dxy + dx²−y² − (dxz + dyz)/2 − dz² is −0.04, with z along the axis of Vzz; Ni5's d orbitals hold 8.89 electrons, and dxy + dx²−y² − (dxz + dyz)/2 − dz² is +0.12, with z along the axis of Vzz; Ni6's d orbitals hold 8.93 electrons, and dxy + dx²−y² − (dxz + dyz)/2 − dz² is −0.06, with z along the axis of Vzz. These counts move charge from anions to cations, so they compare only between sites with like neighbours, and to about 0.03 electron. A positive imbalance makes Vzz more positive, but uneven p orbitals, which aren't counted, often outweigh it.", "The gradient at Ni1, Ni2, Ni3, Ni4, Ni5 and Ni6 is less sure than the known error says. In our repeats of gradients over 0.3 × 10²¹ V/m² that passed our other checks, our DFT code's and VASP's sizes differed by over a quarter at 17 of 48 sites of Ni and 12 of 44 of Ir, against 4% of all others.", "At Si1, Si2, Si3, Si4 and Si5, a coarser mesh of k-points may change the gradient by up to a quarter, or by 0.04 × 10²¹ V/m² where it is small.", "Where the asymmetry is near 1, Vzz's sign and axis say little."]}, "run_times": {"this_property": ["Our DFT code, r²SCAN single point with electric field gradients, 2 runs (22 atoms): 33 s (364 k-points) and 65 s (672 k-points) on 16 vCPUs (AMD EPYC).", "Our DFT code, r²SCAN single point (22 atoms, 364 k-points): 52 s on 16 vCPUs (AMD EPYC).", "Together these used 40 vCPU-minutes."]}}